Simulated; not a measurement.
{"formula": "CrPd6Sb", "space_group": "P4/mmm", "property": "magnetocrystalline anisotropy and orbital moments", "method": {"name": "r²SCAN with spin–orbit coupling, in the projected form, by second variation, summed by tetrahedra", "program": "dft", "known_error": "On 20 ferromagnetic metals in our tests, given their measured structures and orders, it had the measured easy direction for 16 and the anisotropy constant within a factor of two for 10, but another order can reverse its sign. r²SCAN has no unique form for spins that can tilt. On 60 random magnets with small cells, in the DFT code but with smearing, older PAW data and coarser k-meshes, the spin–orbit part in its multicollinear form, which we trust less, differed from the projected form's by a median of 21%, and had the other sign for 6. In the projected form, second variation came within 10% of self-consistent runs for 56 of the 58 of those that had both."}, "notes": ["In the calculated order, spins are opposed in all of the Cr–Cr pairs at 3.98 Å and in none at 5.63 Å. The real crystal's pattern can be another.", "The anisotropy is for 0 K, and includes the dipolar energy. We haven't tested the orbital moments against measurements.", "The remaining notes are on the crystal's structure and ground state.", "r²SCAN puts the magnetic metals Cr, Fe and Co too low in energy beside many of their compounds, so one that has been made can seem unstable, most of all where that element is among its competing phases.", "r²SCAN can give a metal moments that are too large, or that the real one lacks, and can choose the wrong order."], "structure": {"cell": {"a": 3.981, "c": 7.816}, "sites": [["Cr", "1a", 0, 0, 0], ["Pd", "1c", 0.5, 0.5, 0], ["Pd", "1d", 0.5, 0.5, 0.5], ["Pd", "4i", 0, 0.5, 0.2458], ["Sb", "1b", 0, 0, 0.5]], "relaxed_in": "r²SCAN", "starting_structure": "a calculated one from the Alexandria database"}, "values": {"anisotropy_constant_MJ_per_m3": 0.12, "anisotropy_energy_meV_per_magnetic_atom": 0.09, "easy_axis": "c", "direction_is_clear_of_the_k_point_error": true, "orbital_moments_μB": {"spins along c": {"Cr": 0.018}, "spins along a": {"Cr": 0.016}}}, "ground_state": {"method": "r²SCAN", "program": "dft", "energy_above_hull_meV_per_atom": 27, "magnetic_order": "antiferromagnetic"}, "notes_on_the_results": {"notes": ["Spin–orbit coupling is added to the collinear state by second variation. In r²SCAN the spin moments within atomic spheres are Cr ±3.47 μB.", "The easy axis is c. Spins at right angles to it, along a, cost 0.090 meV per magnetic atom more, so K = 0.116 MJ/m³, to within about 0.048 from the k-points and how they are summed.", "In meV per magnetic atom, the energy along a less that along c is made of +0.085 from spin–orbit coupling in second variation with smearing, −0.017 from removing the smearing and +0.023 from the dipolar fields between the atoms (without a sample's shape). Half the change in each element's spin–orbit energy is Cr −0.003, Pd −0.006, Sb +0.137. That splits what two elements cause together equally between them, and would add up to the first part if second order were exact. Here the shares add up to +0.128, which is far from it, so they are at best a rough guide to which element causes the anisotropy.", "Orbital moments are means over a site's atoms, projected on orthogonalised (Löwdin) atomic orbitals, in second variation, and positive where parallel to the atom's spin.", "The dipolar part is summed over the spin density of the run without spin–orbit coupling. It leaves out each atom's field on itself, taking an atom to be all the points that lie nearest to it. With touching spheres as the atoms, it would be +0.022 meV per magnetic atom, in place of +0.023.", "In its projected form, r²SCAN sees the spin density only along the direction that is being tested, so a tilt of the spins away from that direction has no exchange field.", "By the DFT code's own check, second variation's spin–orbit part may be off even in sign, through terms of higher order in the coupling or too coarse a k-mesh.", "The finest k-mesh has 1,960 points. The directions' energies are summed on it by tetrahedra, which have no smearing but converge more slowly with the k-mesh. The density, the spin and orbital moments and the elements' shares have a Gaussian smearing of 0.1 eV. The PAW data and the cutoff, of 528 eV, are the defaults of the DFT code."]}, "run_times": {"this_property": ["r²SCAN single point (16 atoms, 245 k-points, spin-polarised): 18 s on 8 vCPUs (Intel Xeon).", "NumPy and SciPy, dipolar sum over the spin density: 6 s on 8 vCPUs (Intel Xeon).", "r²SCAN single point with force-theorem magnetic anisotropy, continued from the converged state (16 atoms, 245 k-points, 1,960-point k-mesh for the non-self-consistent bands, spin-polarised): 5.9 min on 8 vCPUs (Intel Xeon).", "Together these used 50 vCPU-minutes."]}}